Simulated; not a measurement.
{"formula": "Ba10Bi7Sb3O30", "space_group": "P-1", "property": "self-trapping of a carrier as a small polaron", "of": {"carrier": "electron"}, "method": {"name": "r²SCAN supercell at one k-point, searched from several distortions in PBEsol, with the carrier's self-interaction avoided by taking its energy from an orbital of the distorted, neutral cell and its forces from a run with a twentieth of it, and corrected for the cell's size", "program": "VASP 6.6.1, with our DFT code for the permittivities, and pydefect 0.10.1 for the correction", "known_error": "In 34 cases in oxides and halides, of which only three were free holes, it agreed with measurement on whether a carrier traps itself."}, "notes": ["The values leave out spin–orbit coupling."], "caution": "Some of these results are doubtful; see the notes after them.", "structure": {"cell": {"a": 6.1, "b": 10.535, "c": 13.719, "alpha": 74.85, "beta": 76.59, "gamma": 73.22}, "sites": [["Ba", "2i", 0.0001, 0.25, 0.7437], ["Ba", "2i", 0.204, 0.1497, 0.4513], ["Ba", "2i", 0.2004, 0.6545, 0.945], ["Ba", "2i", 0.3946, 0.0508, 0.1533], ["Ba", "2i", 0.4054, 0.553, 0.6477], ["Bi", "1a", 0, 0, 0], ["Bi", "2i", 0.1951, 0.3995, 0.2023], ["Bi", "2i", 0.3973, 0.8006, 0.4022], ["Bi", "2i", 0.399, 0.3007, 0.8996], ["Sb", "1g", 0, 0.5, 0.5], ["Sb", "2i", 0.1989, 0.9017, 0.6993], ["O", "2i", -0.0101, 0.7774, 0.7216], ["O", "2i", 0.0548, 0.9415, 0.352], ["O", "2i", 0.0799, 0.9306, 0.8433], ["O", "2i", 0.118, 0.4745, 0.3561], ["O", "2i", 0.1486, 0.4739, 0.8412], ["O", "2i", 0.1622, 0.1796, 0.9225], ["O", "2i", 0.1994, 0.6306, 0.4775], ["O", "2i", 0.2741, 0.3312, 0.0514], ["O", "2i", 0.2601, 0.3455, 0.548], ["O", "2i", 0.3183, 0.8732, 0.5558], ["O", "2i", 0.3493, 0.8711, 0.043], ["O", "2i", 0.3711, 0.5729, 0.1238], ["O", "2i", 0.4032, 0.03, 0.6754], ["O", "2i", 0.4523, 0.7458, 0.7496], ["O", "2i", 0.4759, 0.7319, 0.2515]], "relaxed_in": "r²SCAN", "starting_structure": "a guess, made by putting other elements into another crystal's structure, and relaxing or resizing it with learned potentials"}, "values": {"trapping_energy_eV": null}, "ground_state": {"method": "r²SCAN", "program": "our DFT code", "energy_above_hull_meV_per_atom": 2, "magnetic_order": "none"}, "notes_on_the_results": {"notes": ["The supercell has 100 atoms, and its images lie 10.5 Å apart. In that cell, at one mean-value k-point, away from Γ, VASP relaxed two starting distortions with PBEsol. In r²SCAN, at that k-point, the undistorted cell's lowest empty orbital is 52% on O and 45% on Bi, counting only what lies within spheres about the atoms, which would miss much of it if it is s-like. The electron's level is the energy of the lowest empty orbital of the distorted, neutral cell.", "Self-trapping energy: not settled, since from one starting structure its level reached the other band edge, which a semilocal gap puts too near, and the method can't follow it there.", "The remaining notes are on the crystal's structure and ground state.", "At its size, the gap in r²SCAN is typically 20 to 40% too narrow, by our tests, and can be under half the real one."]}, "run_times": {"this_property": ["Our DFT code, r²SCAN single point (50 atoms, 16 k-points): 26 s on 16 vCPUs (Intel Xeon).", "Our DFT code, r²SCAN DFPT Γ-point phonons, permittivity and Born charges with their ground state (50 atoms, 30 k-points, further k-points of its own for the field's response): 12 min on 16 vCPUs (AMD EPYC)."]}}